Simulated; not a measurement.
{"title": "Condensation, on hydroxylated β-Ga₂O₃(010), with 5.8 terminal OH and 5.8 bridging OH per nm²: first GaMe₃ binds at O–H and loses Me as CH₄; then H₂O replaces the grafted group's Me with OH, releasing CH₄ (twice); and in this step the grafted group loses OH as H₂O to another O–H", "sort": "condensation", "process": "Steps of this sort occur in a film's cross-linking during atomic layer deposition. These molecules and this surface are one of many combinations that were calculated for comparison, and need not be a working process.", "equation": "O–H* + O–Ga(OH)₂* → (O)₂Ga(OH)* + H₂O", "notation": "A star marks what is bound to the surface. The atoms before a grafted atom count the surface's hydrogens that its ligands have taken, and it may be bonded to more. Me is methyl.", "surface": "hydroxylated β-Ga₂O₃(010), with 5.8 terminal OH and 5.8 bridging OH per nm², carrying the product of O–H* + GaMe₃ → O–GaMe₂* + CH₄, and then of O–GaMe₂* + H₂O → O–GaMe(OH)* + CH₄, and then of O–GaMe(OH)* + H₂O → O–Ga(OH)₂* + CH₄. Its Ga atom is bonded to one O and one OH of the face's own", "molecules": ["GaMe₃, trimethylgallium (TMGa)", "H₂O, water"], "series": [{"series": "on several surfaces: first GaMe₃ binds at X–H and loses Me as CH₄; then H₂O replaces the grafted group's Me with OH, releasing CH₄ (twice); and in this step the grafted group loses OH as H₂O to another X–H", "what_changes": "the surface", "here": "hydroxylated β-Ga₂O₃(010), with 5.8 terminal OH and 5.8 bridging OH per nm²"}], "method": {"slab": "The slab was cut from the bulk crystal, with 6 planes, of which the lowest 2 are held. Water was split on it, at places that were sought with the learned potential PET-MAD and ranked in r²SCAN+rVV10. Its back has the same ending, which is held too. The cell has r²SCAN+rVV10's own lattice constants. For this record DFT relaxed all but the 64 held atoms of the slab's 172 (Ga₄₉H₃₃O₉₀), in a periodic cell of 11.59 by 12.21 Å at 104° (1.37 nm²) that is 27.5 Å high.", "dft": "Plane-wave PAW DFT in our DFT code, with a cutoff of 540 eV (around which the plane waves fade out), the Γ point alone, Gaussian smearing of 0.01 eV and a dipole correction. Each gas is one molecule in a box, at the same cutoff. Structures were converged on r²SCAN+rVV10's own forces, to 0.03 eV/Å unless a doubt says otherwise, by our optimiser, in which a learned potential only chooses the next point. Each energy is then a single point with a search for lower electronic states, magnetic ones included. The values in HSE06-D3(BJ), rev-vdW-DF2, RPBE and ωB97M-V are such single points on r²SCAN+rVV10's structures, and not those methods' own minima or saddles. RPBE has no dispersion term, so can put a state that dispersion binds, as it does a large adsorbed molecule, far too high.", "search": "Paths were searched with the potential PET-MAD (PET-MAD-S 1.6, learned from r²SCAN without spin), with D3(BJ) added. From 22 choices of reacting atoms it relaxed 196 poses with the bonds half made, tried to climb from 32 of them to saddles, and drove the bonds from 20 other starts, and found 27 paths, repeats included. The choices were of these sorts: at an OH bonded to two Ga, with that group's own hydrogen; at an OH bonded to one Ga, with that group's own hydrogen; at an OH bonded to two Ga, with the proton of a neighbour, an OH bonded to one Ga; at an OH bonded to two Ga, with the proton of a neighbour, an OH bonded to two Ga; at an OH bonded to one Ga, with the proton of a neighbour, an OH bonded to two Ga; at an OH bonded to one Ga, with the proton of a neighbour, an OH bonded to one Ga. A second learned potential made 184 further searches for saddles. The path that is given began as the second potential's proposal. 10 of the lowest paths were then tried in DFT. The record gives one that runs downhill from the gas if there is one, and otherwise the lowest, preferring those without side reactions. Each saddle has a negative curvature in DFT, and was followed down on both sides. A lower path, or another reaction altogether, may exist.", "zero_point_terms": "They are harmonic, from the vibrations of 15 atoms at and around the reacting bonds, with all the others held. Each is for r²SCAN+rVV10's own states, and needn't suit a method whose value is between others.", "warnings": "The optimiser's points go through the program's interface for dynamics, which can warn of a trajectory's energy whenever the search jumps to an unrelated structure. A real change of electronic state at a given structure shows against its single point, and is then listed as a doubt."}, "known_errors": ["This sort of step hasn't been checked against measurements. Where 17 of our saddles' energies from the gas were set against experiments, mostly for small molecules on silicon and metals, r²SCAN+rVV10 was off by 0.38 eV on average (70% of their mean size), and too low in 16. On the same structures the error was 0.30 eV (55%) in rev-vdW-DF2, 0.28 eV (51%) in RPBE.", "In 97 random steps of this kind, searched with one potential, a second search with twice the tries found a path more than 0.1 eV lower, or one with no barrier, in 16, where barriers averaged 0.9 eV. Three slower ones hadn't ended, and neither search can find a mechanism that wasn't among its routes.", "On our structures, mostly of non-metals, VASP's single points repeated 133 of r²SCAN+rVV10's barriers to 0.008 eV on average (1% of their mean size), and 159 reaction energies to 0.012 eV (1%). A finer k-mesh moved such values by under 0.01 eV on average (under 1%), and by 0.17 eV at most.", "Energies are electronic ones, extrapolated to no smearing, with no zero-point, thermal or entropy terms and no spin–orbit coupling. They hold for this slab and coverage, and the slab's size wasn't varied for this case."], "doubts": ["Some of these results are doubtful; see the notes after them."], "reacting_bonds": {"site_and_mechanism": "at an OH bonded to two Ga, with the proton of a neighbour, an OH bonded to one Ga", "bonds_to_form": ["H165–O171", "Ga167–O135"], "bonds_to_break": ["O152–H165"], "pairs_that_the_search_drew_together": ["H147–O152"], "bonds_free_to_break_or_stay": ["Ga167–O171", "O135–H147"]}, "outcome": "One saddle was found on the path. The path's largest rise is from the surface before the step to the products apart.", "values": [{"quantity": "barrier", "definition": "The energy of the saddle less that of the surface before the step. The path itself starts 0.45 eV above the latter, and no barrier between those two was calculated.", "eV": {"r²SCAN+rVV10": 0.45, "HSE06-D3(BJ)": 0.5, "rev-vdW-DF2": 0.46, "RPBE": 0.46, "ωB97M-V": 0.6}, "agreement": "The slab's 4 methods with dispersion span 0.15 eV, or 33% of r²SCAN+rVV10's value.", "zero_point_term_to_add_eV": {"r²SCAN+rVV10": -0.09}}, {"quantity": "reverse barrier", "definition": "The energy of the saddle less that of the path's end.", "eV": {"r²SCAN+rVV10": 0.04, "HSE06-D3(BJ)": 0.05, "rev-vdW-DF2": 0.03, "RPBE": 0.04, "ωB97M-V": 0.08}, "agreement": "The slab's 4 methods with dispersion span 0.05 eV.", "zero_point_term_to_add_eV": {"r²SCAN+rVV10": -0.06}}, {"quantity": "largest rise", "definition": "Each method's own largest rise from one state to a later one, between the reactants and the products, among the states that it calculated. In r²SCAN+rVV10 it's from the surface before the step to the products apart.", "eV": {"r²SCAN+rVV10": 1.77, "HSE06-D3(BJ)": 1.66, "rev-vdW-DF2": 1.59, "RPBE": 1.1, "ωB97M-V": 1.75}, "agreement": "The slab's 4 methods with dispersion span 0.18 eV, or 10% of r²SCAN+rVV10's value.", "zero_point_term_to_add_eV": {"r²SCAN+rVV10": -0.12}}, {"quantity": "reaction energy", "definition": "The energy of the products apart less that of the surface before the step. It's negative where the step releases energy. The surface after was relaxed from this path's end, and may not be in its lowest form.", "eV": {"r²SCAN+rVV10": 1.77, "HSE06-D3(BJ)": 1.66, "rev-vdW-DF2": 1.59, "RPBE": 1.1, "ωB97M-V": 1.75}, "agreement": "The slab's 4 methods with dispersion agree on the sign, and span 0.18 eV, or 10% of r²SCAN+rVV10's value. RPBE, without dispersion, has the same sign as r²SCAN+rVV10.", "zero_point_term_to_add_eV": {"r²SCAN+rVV10": -0.12}}, {"quantity": "reaction energy to the lowest product found", "definition": "The same equation's energy, to the lowest product of a separate search over sites and conformers, which a learned potential proposed and DFT relaxed. No path to that product was calculated. This case's series take this value. Its route or site, before it relaxed: at an OH bonded to two Ga, with the proton of a neighbour, an OH bonded to two Ga. In it O136 is bonded to Ga110, Ga128 and Ga167; Ga167 is bonded to O168, O138, O136, O155 and O153.", "eV": {"r²SCAN+rVV10": 1.19, "HSE06-D3(BJ)": 1.07, "rev-vdW-DF2": 1.05, "RPBE": 0.51, "ωB97M-V": 1.19}, "agreement": "The slab's 4 methods with dispersion agree on the sign, and span 0.14 eV, or 12% of r²SCAN+rVV10's value. RPBE, without dispersion, has the same sign as r²SCAN+rVV10."}, {"quantity": "reaction energy before anything leaves", "definition": "The energy of the path's end less that of the surface before the step.", "eV": {"r²SCAN+rVV10": 0.41, "HSE06-D3(BJ)": 0.44, "rev-vdW-DF2": 0.43, "RPBE": 0.42, "ωB97M-V": 0.51}, "agreement": "The slab's 4 methods with dispersion agree on the sign, and span 0.10 eV, or 24% of r²SCAN+rVV10's value. RPBE, without dispersion, has the same sign as r²SCAN+rVV10.", "zero_point_term_to_add_eV": {"r²SCAN+rVV10": -0.03}}, {"quantity": "desorption energy of what leaves", "definition": "The energy of the products apart less that of the path's end. It includes the surface's relaxation afterwards, and no barrier to it was searched for.", "eV": {"r²SCAN+rVV10": 1.36, "HSE06-D3(BJ)": 1.22, "rev-vdW-DF2": 1.16, "RPBE": 0.67, "ωB97M-V": 1.24}, "agreement": "The slab's 4 methods with dispersion agree on the sign, and span 0.20 eV, or 15% of r²SCAN+rVV10's value. RPBE, without dispersion, has the same sign as r²SCAN+rVV10.", "zero_point_term_to_add_eV": {"r²SCAN+rVV10": -0.09}}], "notes": ["No rate is given, since the barrier or the vibrations that were calculated don't support one."], "states": {"about": "All of these are r²SCAN+rVV10's, unless a key names another method. An atom's number is its place in the cell, and a bonded neighbour is any atom within about 1.3 times the sum of the covalent radii, which at a saddle can be a mere contact. Energies count from the surface before the step, with any arriving gas far away. An imaginary wavenumber is from DFT's curvature along a direction that the optimiser's model gave, so its size is a lower limit. Stiff vibrations are the harmonic ones above 1300 cm⁻¹, of the atoms around the reacting bonds alone. A slab's gap and edges are those of the whole thin slab at its k-points, surface states and underside included, so they aren't the material's own. Where a molecule has no bound empty level, its LUMO is a state of its box. The dipole is the whole cell's, and is positive where its positive end is on top.", "in_order": [{"state": "the surface before the step", "is": "a minimum", "energy_eV": 0.0, "lengths_Å": {"H165–O171": 4.65, "Ga167–O135": 3.22, "O152–H165": 0.96, "H147–O152": 1.74, "Ga167–O171": 1.78, "O135–H147": 0.99}, "stiff_vibrations_per_cm": [3279, 3764, 3800, 3823, 3851], "bonded_neighbours_Å": {"O135": "H147 0.99, Ga109 1.85, Ga127 1.98", "H147": "O135 0.99", "O152": "H165 0.96, Ga125 1.89", "H165": "O152 0.96", "Ga167": "O171 1.78, O138 1.83, O168 1.87, O155 1.93", "O171": "H172 0.96, Ga167 1.78"}, "bader_charges_e": {"O135": -1.3, "H147": 0.64, "O152": -1.26, "H165": 0.58, "Ga167": 1.97, "O171": -1.22}, "gap_eV": {"r²SCAN+rVV10": 3.45, "HSE06-D3(BJ)": 4.68}, "band_edges_from_the_vacuum_eV": {"r²SCAN+rVV10": {"highest_filled": -7.03, "lowest_empty": -3.57}, "HSE06-D3(BJ)": {"highest_filled": -7.89, "lowest_empty": -3.22}}, "dipole_e_Å": -0.12}, {"state": "the path's start", "is": "a minimum", "energy_eV": 0.45, "lengths_Å": {"H165–O171": 1.4, "Ga167–O135": 1.88, "O152–H165": 1.09, "H147–O152": 0.96, "Ga167–O171": 1.91, "O135–H147": 3.92}, "other_bonds_since_the_reactants": "O153–Ga167 formed, and O155–Ga167 parted"}, {"state": "the saddle", "is": "a saddle", "energy_eV": 0.45, "lengths_Å": {"H165–O171": 1.3, "Ga167–O135": 1.87, "O152–H165": 1.14, "H147–O152": 0.96, "Ga167–O171": 1.93, "O135–H147": 3.93}, "angles_deg": {"O152–H165–O171": 178, "Ga167–O171–H165": 113, "O171–Ga167–O135": 90, "H147–O135–Ga167": 87}, "imaginary_wavenumber_per_cm": 126, "stiff_vibrations_per_cm": [1711, 3782, 3817, 3841, 3849], "bonded_neighbours_Å": {"O135": "Ga109 1.81, Ga167 1.87, Ga127 1.98", "H147": "O152 0.96", "O152": "H147 0.96, H165 1.14, Ga125 1.95", "H165": "O152 1.14", "Ga167": "O135 1.87, O168 1.89, O171 1.93, O138 1.95, O153 1.96", "O171": "H172 0.96, Ga167 1.93"}, "bader_charges_e": {"O135": -1.33, "H147": 0.59, "O152": -1.24, "H165": 0.66, "Ga167": 2.01, "O171": -1.23}, "gap_eV": {"r²SCAN+rVV10": 3.47, "HSE06-D3(BJ)": 4.69}, "dipole_e_Å": 0.2, "other_bonds_since_the_reactants": "O153–Ga167 formed, and O155–Ga167 parted"}, {"state": "the path's end", "is": "a minimum", "energy_eV": 0.41, "lengths_Å": {"H165–O171": 1.06, "Ga167–O135": 1.85, "O152–H165": 1.46, "H147–O152": 0.96, "Ga167–O171": 2.03, "O135–H147": 3.98}, "stiff_vibrations_per_cm": [1698, 2180, 3778, 3821, 3839, 3842], "bonded_neighbours_Å": {"O135": "Ga109 1.81, Ga167 1.85, Ga127 1.98", "H147": "O152 0.96", "O152": "H147 0.96, Ga125 1.88", "H165": "O171 1.06", "Ga167": "O135 1.85, O168 1.87, O153 1.93, O138 1.93, O171 2.03", "O171": "H172 0.96, H165 1.06, Ga167 2.03"}, "bader_charges_e": {"O135": -1.33, "H147": 0.57, "O152": -1.24, "H165": 0.67, "Ga167": 2.01, "O171": -1.23}, "gap_eV": {"r²SCAN+rVV10": 3.47, "HSE06-D3(BJ)": 4.69}, "dipole_e_Å": 0.26, "other_bonds_since_the_reactants": "O153–Ga167 formed, and O155–Ga167 parted"}, {"state": "the surface after the step", "is": "a minimum", "lengths_Å": {"Ga167–O135": 1.84, "H147–O152": 0.96, "O135–H147": 4.0}, "stiff_vibrations_per_cm": [3706, 3829, 3847], "bonded_neighbours_Å": {"O135": "Ga109 1.83, Ga167 1.84, Ga127 1.95", "H147": "O152 0.96", "O152": "H147 0.96, Ga125 1.83", "Ga167": "O168 1.80, O135 1.84, O138 1.85, O153 1.86"}, "bader_charges_e": {"O135": -1.32, "H147": 0.55, "O152": -1.23, "Ga167": 1.95}, "gap_eV": {"r²SCAN+rVV10": 3.4, "HSE06-D3(BJ)": 4.65}, "band_edges_from_the_vacuum_eV": {"r²SCAN+rVV10": {"highest_filled": -6.93, "lowest_empty": -3.54}, "HSE06-D3(BJ)": {"highest_filled": -7.82, "lowest_empty": -3.17}}, "dipole_e_Å": -0.09, "other_bonds_since_the_reactants": "O153–Ga167 formed, and O155–Ga167 parted"}, {"state": "the leaving gas", "is": "a molecule of H₂O", "lengths_Å": {"H165–O171": 0.96}, "stiff_vibrations_per_cm": [1642, 3811, 3915], "bonded_neighbours_Å": {"H165": "O171 0.96", "O171": "H172 0.96, H165 0.96"}, "bader_charges_e": {"H165": 0.57, "O171": -1.14}, "homo_lumo_gap_eV": {"r²SCAN+rVV10": 7.22, "HSE06-D3(BJ)": 7.97}}]}, "structures": {"about": "Positions in Å of the reacting groups and the atoms that hold them, with the vacuum along +z. The slab is periodic in its plane, so two bonded atoms may be printed a cell apart. The minima and saddles are r²SCAN+rVV10's.", "the path's start": "Ga109 5.82 4.91 14.11; Ga125 3.12 4.06 15.52; Ga127 5.57 7.85 15.64; O135 5.83 5.89 15.63; O138 8.63 5.89 15.66; H147 3.90 3.22 17.75; O152 3.95 4.07 17.30; O153 8.21 4.18 17.30; H165 4.79 4.63 17.71; Ga167 7.16 5.81 16.95; O168 7.05 7.70 17.12; O171 5.88 5.30 18.27; H172 6.21 4.92 19.08", "the saddle": "Ga109 5.82 4.91 14.11; Ga125 3.13 4.05 15.53; Ga127 5.56 7.85 15.64; O135 5.83 5.89 15.63; O138 8.63 5.89 15.66; H147 3.88 3.23 17.75; O152 3.96 4.07 17.29; O153 8.18 4.18 17.29; H165 4.83 4.66 17.73; Ga167 7.15 5.81 16.94; O168 7.04 7.69 17.14; O171 5.84 5.29 18.25; H172 6.15 4.89 19.07", "the path's end": "Ga109 5.81 4.91 14.12; Ga125 3.13 4.04 15.56; Ga127 5.55 7.86 15.63; O135 5.83 5.90 15.64; O138 8.66 5.90 15.66; H147 3.73 3.27 17.76; O152 3.92 4.08 17.28; O153 8.09 4.19 17.28; H165 4.99 4.86 17.88; Ga167 7.18 5.85 16.90; O168 7.05 7.70 17.17; O171 5.81 5.38 18.32; H172 6.08 4.88 19.10"}, "notes_on_the_results": {"doubts": ["The path's start lies 0.45 eV above the surface before the step. No path up to it was converged, so a higher saddle may lie there.", "The path starts where O135–H147 parted already. No path up to there was converged, so a higher saddle may come first.", "The step draws O153 and O135, which are to hold Ga167, from 4.6 to 3.0 Å apart. Its energies include any strain of that, and may be far lower at a closer pair.", "This path's product lies 0.6 eV above the lowest that was found in r²SCAN+rVV10, so the rise to it is this path's alone, and the step's may be far lower."]}, "run_times": ["search for the lowest product with the learned potential PET-MAD and D3(BJ), 4 runs (172 to 181 atoms): 555 to 780 s each on 16 vCPUs (AMD EPYC, Intel Xeon).", "first guesses at the step's saddles with the learned potential PET-MAD and D3(BJ), 4 runs (172 to 181 atoms): 530 to 876 s each on 16 vCPUs (AMD EPYC).", "relaxations with a learned potential, and not DFT, 4 runs (169 to 176 atoms): 16 to 55 s each on one shared H100.", "checks of the proposed structures with the learned potential PET-MAD and D3(BJ), 5 runs (172 to 181 atoms): 42 to 242 s each on 8 vCPUs (AMD EPYC, Intel Xeon).", "r²SCAN+rVV10 relaxation in our DFT code, with the learned potential PET-MAD choosing the steps, 21 runs (168 to 176 atoms): 39 to 140 s each on 16 vCPUs (AMD EPYC, Intel Xeon).", "r²SCAN+rVV10 single point in our DFT code, with a search for lower electronic states, 26 runs (168 to 176 atoms): 55 to 200 s each on 16 vCPUs (AMD EPYC, AMD EPYC 9755, Intel Xeon).", "r²SCAN+rVV10 relaxation of a molecule in our DFT code, with the learned potential PET-MAD choosing the steps, 3 runs (3 to 13 atoms): 12 to 44 s each on 8 vCPUs (AMD EPYC).", "r²SCAN+rVV10 single point of a molecule in our DFT code, with a search for lower electronic states, 3 runs (3 to 13 atoms): 15 to 37 s each on 8 vCPUs (AMD EPYC).", "search for the step's paths with the learned potential PET-MAD and D3(BJ) (172 atoms): 6,033 s on 16 vCPUs (AMD EPYC).", "searches for saddles and their ends with a learned potential, and not DFT, 3 runs (172 atoms): 48 to 557 s each on one shared H100.", "turning groups about their bonds, with no energies: 2 s on 4 vCPUs (AMD EPYC).", "r²SCAN+rVV10 search for saddles and their ends in our DFT code, with the learned potential PET-MAD choosing the steps (172 atoms): 2,732 s on 16 vCPUs (AMD EPYC).", "rev-vdW-DF2 single point in our DFT code, with a search for lower electronic states, 2 runs (169 to 172 atoms): 51 to 58 s each on 16 vCPUs (AMD EPYC).", "RPBE single point in our DFT code, with a search for lower electronic states, 2 runs (169 to 172 atoms): 82 to 91 s each on 16 vCPUs (Intel Xeon).", "HSE06-D3(BJ) single point in our DFT code, with a search for lower electronic states, 2 runs (169 to 172 atoms): 17 to 22 s each on one H100.", "ωB97M-V single point in our DFT code, with a search for lower electronic states, 2 runs (169 to 172 atoms): 36 to 37 s each on one H100.", "rev-vdW-DF2 single point of a molecule in our DFT code, with a search for lower electronic states (3 atoms): 19 s on 8 vCPUs (AMD EPYC 9755).", "RPBE single point of a molecule in our DFT code, with a search for lower electronic states (3 atoms): 12 s on 8 vCPUs (Intel Xeon).", "HSE06-D3(BJ) single point of a molecule in our DFT code, with a search for lower electronic states (3 atoms): 24 s on 8 vCPUs (Intel Xeon).", "ωB97M-V single point of a molecule in our DFT code, with a search for lower electronic states (3 atoms): 78 s on 8 vCPUs (Intel Xeon).", "rev-vdW-DF2 single points on 3 structures in our DFT code, with a search for lower electronic states (172 atoms): 300 s on 16 vCPUs (AMD EPYC 9755).", "RPBE single points on 3 structures in our DFT code, with a search for lower electronic states (172 atoms): 166 s on 16 vCPUs (AMD EPYC 9755).", "HSE06-D3(BJ) single points on 3 structures in our DFT code, with a search for lower electronic states (172 atoms): 65 s on one H100.", "ωB97M-V single points on 3 structures in our DFT code, with a search for lower electronic states (172 atoms): 110 s on one H100.", "r²SCAN+rVV10 force constants by finite differences in our DFT code, 4 runs (169 to 172 atoms): 761 to 1,412 s each on 16 vCPUs (AMD EPYC, AMD EPYC 9755, Intel Xeon 6975P-C).", "r²SCAN+rVV10 force constants by finite differences in our DFT code (3 atoms): 73 s on 8 vCPUs (Intel Xeon)."]}